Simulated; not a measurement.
{"formula": "C14H13Cl2NO3", "space_group": "P-1", "property": "Bader charges", "method": {"name": "r²SCAN+rVV10, with Bader's analysis of the density", "program": "our DFT code", "known_error": "In our tests on over 100 crystals, our DFT code's and VASP's mean charges of an element differed by 0.01 e in the median, and by about 0.3 e at most, in perchlorates, where our DFT code's match a calculation with all the electrons."}, "notes": ["Sites are numbered by element in the order of the structure's list, and are given only where an element's atoms differ by 0.05 e or more.", "A Bader charge is not an oxidation state: in a salt it's usually smaller, and in an alloy it also counts how the atoms share the space.", "Our own script averages the atoms' charges, and gives any maximum of the density on a bond between two like atoms of a non-metal or metalloid to those atoms.", "The remaining notes are on the crystal's structure and ground state.", "In a crystal of molecules, the gap in r²SCAN+rVV10 was typically 35 to 45% narrower than by G₀W₀ in our tests."], "values": {"mean_charges_e": {"C": 0.21, "H": 0.11, "O": -1.05, "N": -0.68, "Cl": -0.24}, "charges_of_unlike_sites_e": {"C1": 0.0, "C2": 0.67, "C3": 0.03, "C4": 0.0, "C5": 0.66, "C6": 0.01, "C7": 0.06, "C8": 0.07, "C9": 0.46, "C10": 0.04, "C11": 0.03, "C12": 0.89, "C13": 0.02, "C14": -0.02, "H1": 0.05, "H2": 0.07, "H3": 0.01, "H4": 0.04, "H5": 0.12, "H6": 0.04, "H7": 0.04, "H8": 0.07, "H9": 0.03, "H10": 0.11, "H11": 0.09, "H12": 0.05, "H13": 0.65, "O1": -0.76, "O2": -1.2, "O3": -1.19}, "mean_basin_volumes_Å3": {"C": 9.2, "H": 6.2, "O": 15.0, "N": 13.4, "Cl": 31.4}}, "structure": {"cell": {"a": 8.327, "b": 8.96, "c": 11.496, "alpha": 63.91, "beta": 74.61, "gamma": 61.65}, "sites": [["C", "2i", 0.0034, 0.141, 0.1061], ["C", "2i", 0.0508, 0.5764, 0.8103], ["C", "2i", 0.1386, 0.8242, 0.7827], ["C", "2i", 0.1343, 0.3109, 0.1516], ["C", "2i", 0.1568, 0.1835, 0.1036], ["C", "2i", 0.2041, 0.6297, 0.7921], ["C", "2i", 0.247, 0.4877, 0.4281], ["C", "2i", 0.2472, 0.3863, 0.3651], ["C", "2i", 0.27, 0.1676, 0.7645], ["C", "2i", 0.2951, 0.6338, 0.3546], ["C", "2i", 0.2936, 0.4282, 0.2322], ["C", "2i", 0.2956, 0.3251, 0.1594], ["C", "2i", 0.347, 0.6763, 0.2231], ["C", "2i", 0.3467, 0.5718, 0.1633], ["H", "2i", 0.0598, 0, 0.1125], ["H", "2i", 0.057, 0.7715, 0.9882], ["H", "2i", 0.0769, 0.9207, 0.6903], ["H", "2i", 0.1627, 0.1969, 0.7098], ["H", "2i", 0.2127, 0.4536, 0.5315], ["H", "2i", 0.255, 0.8471, 0.7853], ["H", "2i", 0.2601, 0.073, 0.8637], ["H", "2i", 0.2926, 0.6066, 0.7072], ["H", "2i", 0.2886, 0.5331, 0.875], ["H", "2i", 0.3895, 0.7868, 0.1689], ["H", "2i", 0.3872, 0.6037, 0.0604], ["H", "2i", 0.404, 0.1088, 0.7175], ["H", "2i", 0.4034, 0.1396, 0.0601], ["O", "2i", 0.2565, 0.3324, 0.7644], ["O", "2i", 0.3164, 0.0908, 0.0564], ["O", "2i", 0.4466, 0.2512, 0.1037], ["N", "2i", 0.0749, 0.4279, 0.8028], ["Cl", "2i", 0.1895, 0.2021, 0.4556], ["Cl", "2i", 0.2937, 0.7657, 0.4295]], "relaxed_in": "r²SCAN+rVV10", "starting_structure": "a measured one from the Crystallography Open Database"}, "ground_state": {"method": "r²SCAN+rVV10", "program": "our DFT code", "energy_above_hull_meV_per_atom": 321, "magnetic_order": "none"}, "notes_on_the_results": {"notes": ["The basins leave out 2% of the cell, where the density is under 0.001 electrons per bohr³.", "The remaining notes are on the crystal's structure and ground state.", "Its volume ends 7% smaller than in the measured structure from which it began. The calculation leaves out thermal and zero-point expansion."]}, "run_times": {"this_property": ["Our DFT code, r²SCAN+rVV10 single point with Bader charges (66 atoms, 75 k-points): 77 s on 16 vCPUs (Intel Xeon)."]}}